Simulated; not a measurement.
{"formula": "HgCl", "space_group": "I4/mmm", "property": "the optical frequencies, with the atoms that move in each", "method": {"name": "lattice dynamics at Γ, starting from the crystal as relaxed in PBE", "program": "our DFT code", "run_in": "PBE", "as_run": ["Our DFT code calculated the vibrations at Γ by perturbation theory in PBE, for the relaxed crystal."], "in_general": "The harmonic frequencies at the zone centre of the primitive cell are calculated in the ground state's own method and magnetic order, for a metal or an insulator. They leave out the longitudinal shift, anharmonicity and the rest of the zone, so they can't show that a crystal is stable. Against 15 or more crystals' measurements, r²SCAN's and HSE06's highest frequency was typically 2 or 3% off, more if soft. Our DFT code gives the force constants, or VASP the forces on displaced atoms, from which our own scripts take them. The scripts impose the crystal's symmetry and the acoustic sum rule, and find the modes."}, "notes": ["Our DFT code calculated the vibrations at Γ by perturbation theory in PBE, for the relaxed crystal."], "values": {"lowest_optical_vibration_at_Γ_in_cm⁻¹": 34, "highest_vibration_at_Γ_without_the_longitudinal_shift_in_cm⁻¹": 273}, "structure": {"cell": {"a": 4.772, "c": 11.051}, "sites": [["Hg", "4e", 0, 0, 0.1172], ["Cl", "4e", 0, 0, 0.3366]], "relaxed_in": "PBE", "starting_structure": "a measured one from the Crystallography Open Database"}, "notes_on_the_results": {"notes": ["Optical vibrations at Γ in cm⁻¹, each with the element that has the largest share of its kinetic energy: 34 (×2, 91% Hg), 43 (×2, 85% Cl), 110 (×2, 91% Cl), 149 (72% Hg), 240 (85% Cl), 273 (72% Cl). In a polar crystal these are the transverse frequencies.", "Each element's frequency in cm⁻¹, if one of its atoms moved in every primitive cell, all in step, with the other atoms held, as a root mean square over sites and directions: Hg 92 and Cl 149. The root mean square of all the frequencies at Γ, with the three acoustic ones as zero, is 124 cm⁻¹."]}, "run_times": {"this_calculation": ["Our DFT code, PBE DFPT Γ-point phonons with their ground state (4 atoms, 75 k-points): 25 s on 4 vCPUs (Intel Xeon)."]}}